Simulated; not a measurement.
{"formula": "Ca2La3Pd4", "space_group": "P2_1/c", "property": "relaxed structure and formation energy", "method": {"name": "r²SCAN", "program": "dft", "known_error": "On alloys and other crystals with few anions or none in our tests, it missed measured formation enthalpies by 0.05 eV per atom and volumes by 1.5% on average. Its competing phases and elements may have used any of our builds. Put on one zero, their energies agreed within 0.13 meV per atom in nine of ten, but about one magnetic run in fifty ended in another state."}, "notes": ["A learned potential took the relaxation's first steps, and DFT finished it. No distortion of lower symmetry was looked for, except any that an order of spins or orbitals brings, so the crystal may be unstable against one.", "The hull is built from a list of measured and predicted phases of these elements, in the same method. Most of those were relaxed by a learned potential and then loosely by DFT, which in a few left the potential's cell as it was.", "In our tests the cohesive energies of 22 transition metals missed by 0.4 eV per atom on average, and a compound carries its elements' errors in proportion.", "The states at the Fermi level are averaged over about 0.1 eV.", "A label such as La1 counts that element's sites, in the structure's order.", "The formation energy is relative to fcc Ca, double hcp La and fcc Pd (ferromagnetic in r²SCAN, unlike the real metal; the moments lower that metal by about 10 meV per Pd atom).", "Our list of phases has no other structure of this formula, so none was compared."], "values": {"formation_energy_eV_per_atom": -0.715, "energy_above_hull_meV_per_atom": 29, "cohesive_energy_eV_per_atom": 4.31, "band_gap_eV": 0.0, "states_at_fermi_level_per_eV_per_atom": 0.64, "unenhanced_sommerfeld_coefficient_mJ_per_K2_per_mol_of_atoms": 1.52, "density_g_per_cm3": 6.46, "volume_Å3_per_atom": 26.35, "magnetic_order": "none", "dimensions_of_bonding": 3, "is_polar": false, "nearest_neighbours_Å": {"Pd–Pd": 2.82, "La–Pd": 2.94, "Ca–Pd": 3.16}, "neighbours": {"Ca": "7 Pd at 3.16 to 3.75 Å and 4 La at 3.68 to 3.85 Å", "La1": "6 Pd (2 at 3.09, 2 at 3.12 and 2 at 3.14 Å), 4 La (2 at 3.57 and 2 at 3.60 Å) and 4 Ca (2 at 3.68 and 2 at 3.73 Å)", "La2": "6 Pd at 2.94 to 3.10 Å, 2 La at 3.57 and 3.60 Å and 2 Ca at 3.82 and 3.85 Å", "Pd1": "1 Pd at 2.82 Å, 5 La at 3.00 to 3.14 Å and 3 Ca (1 at 3.18, 1 at 3.37 and 1 at 3.42 Å)", "Pd2": "1 Pd at 2.91 Å, 4 La at 2.94 to 3.12 Å and 4 Ca (3 at 3.16 to 3.33 and 1 at 3.75 Å)"}, "lowest_mixture_of_other_formulas": [{"formula": "LaPd", "space_group": "Cmcm", "share_of_atoms": 0.667, "formation_energy_eV_per_atom": -0.844, "structure_is_from": "the Materials Project"}, {"formula": "Ca7Pd3", "space_group": "Pnma", "share_of_atoms": 0.222, "formation_energy_eV_per_atom": -0.503, "structure_is_by_analogy": true}, {"formula": "Ca3Pd2", "space_group": "R-3", "share_of_atoms": 0.111, "formation_energy_eV_per_atom": -0.621, "structure_is_from": "the Materials Project"}], "energy_above_that_mixture_meV_per_atom": 29}, "structure": {"cell": {"a": 8.042, "b": 7.951, "c": 7.846, "beta": 108.98}, "sites": [["Ca", "4e", 0.3048, 0.1805, 0.4166], ["La", "2a", 0, 0, 0], ["La", "4e", 0.2648, 0.6634, 0.2463], ["Pd", "4e", 0.0043, 0.6256, 0.8748], ["Pd", "4e", 0.408, 0.5346, 0.6279]], "relaxed_in": "r²SCAN", "before_relaxation": {"source": "a calculated one from the Alexandria database", "space_group": "P2_1/c", "cell": {"a": 8.069, "b": 7.994, "c": 7.857, "beta": 109.17}, "sites": [["Ca", "4e", 0.3057, 0.1795, 0.4206], ["La", "2a", 0, 0, 0], ["La", "4e", 0.2632, 0.6635, 0.2478], ["Pd", "4e", 0.0024, 0.6278, 0.8724], ["Pd", "4e", 0.4085, 0.5351, 0.6316]]}}, "notes_on_the_results": {"notes": ["The relaxed crystal is itself among the listed phases, one from Alexandria.", "No lower state came from starting with parallel or opposed spins."]}, "run_times": {"relaxation_and_ground_state": ["The learned potential PET-MAD, first guess at the structure, which DFT may not use (18 atoms): 14 s on 4 vCPUs (AMD EPYC).", "r²SCAN single point (18 atoms, 3×3×3 k-mesh, spin-polarised): 99 s on 4 vCPUs (Intel Xeon).", "r²SCAN single point, 12 runs: from 8 s (18 atoms, 72 k-points, light settings) to 82 s (36 atoms, 40 k-points, spin-polarised, light settings) on 16 vCPUs, summing to 7.7 min.", "r²SCAN relaxation (18 atoms, 90 k-points, 5 steps): 34 s on 16 vCPUs (AMD EPYC).", "r²SCAN single point with band energies (18 atoms, 90 k-points, bands at 180 k-points): 2.3 min on 16 vCPUs (Intel Xeon).", "Together these used 2.9 vCPU-hours."]}}